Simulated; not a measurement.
{"formula": "FeAs4", "space_group": "C2/m", "property": "dielectric response", "method": {"name": "r²SCAN perturbation theory, at 0 K", "program": "dft"}, "notes": ["The indices and the reflectance, at normal incidence, hold well below the gap and above the vibrations, and the polarisability is by Clausius and Mossotti's relation. A single permittivity is a mean over directions, and the single index and the reflectance follow from the mean electronic permittivity. The principal indices are listed lowest first, and the birefringence is their spread.", "Tensors have x along a and y in the plane of a and b, and a Born tensor is that of the atom at its site's listed position, with a row for each direction of the field. An element's sites are numbered in the structure's order.", "The listed frequencies are harmonic, at Γ and transverse, with each degenerate set given once. Stability away from Γ wasn't calculated.", "The remaining notes are on the crystal's structure and ground state.", "r²SCAN puts the magnetic metals Cr, Fe and Co too low in energy beside many of their compounds, so one that has been made can seem unstable, most of all where that element is among its competing phases."], "caution": "Some of these results are doubtful; see the notes after them.", "structure": {"cell": {"a": 10.292, "b": 3.753, "c": 4.955, "beta": 108.92}, "sites": [["Fe", "2a", 0, 0, 0], ["As", "4i", 0.2209, 0, 0.323], ["As", "4i", 0.4419, 0, 0.2364]], "relaxed_in": "r²SCAN", "starting_structure": "a calculated one, made by putting other elements into a structure from the Materials Project or the Crystallography Open Database and relaxing it with the learned potential PET-OMat"}, "values": {"static_permittivity": 25.5, "electronic_permittivity": 21.1, "ionic_permittivity": 4.47, "refractive_index": 4.59, "principal_refractive_indices": [4.371, 4.643, 4.745], "birefringence": 0.374, "reflectance_below_the_gap": 0.412, "electronic_polarisability_Å3_per_formula_unit": 18.8, "static_permittivity_tensor": [[25.7, 0, -1.9], [0, 24.8, 0], [-1.9, 0, 26.1]], "electronic_permittivity_tensor": [[21.3, 0, -0.8], [0, 22.5, 0], [-0.8, 0, 19.4]], "born_charges_e": [{"site": "Fe", "mean": -4.91, "tensor": [[-5.25, 0, 0.22], [0, -2.98, 0], [-0.07, 0, -6.5]]}, {"site": "As1", "mean": 1.08, "tensor": [[0.82, 0, -0.07], [0, 0.88, 0], [0.5, 0, 1.55]]}, {"site": "As2", "mean": 1.37, "tensor": [[1.81, 0, -0.04], [0, 0.61, 0], [-0.47, 0, 1.7]]}], "infrared_active_frequencies_cm-1": [123, 165, 243, 263, 298, 300], "permittivity_that_each_adds": [0.45, 0.18, 0.46, 1.69, 0.31, 1.38], "other_optical_frequencies_cm-1": [165, 199, 229, 247, 266, 290], "highest_polar_longitudinal_frequency_cm-1": 333}, "ground_state": {"method": "r²SCAN", "program": "dft", "energy_above_hull_meV_per_atom": 12, "magnetic_order": "none"}, "notes_on_the_results": {"notes": ["The k-mesh may be coarse for the vibrations. It wasn't refined further, since a small error in their forces would change the static permittivity by under 4%.", "The least direct gap is only 0.37 eV in r²SCAN, whose gaps are usually too narrow, so the electronic permittivity and the figures that grow with it may be too large. In our tests r²SCAN's ε∞ was 7% above measurement in GaAs, but 29% in Cu₂O, whose band edge has d states.", "Of the 4.47 that the ions add to the mean permittivity, 1.69 comes from the vibration at 263 cm⁻¹ (kinetic energy 58% Fe and 42% As), 1.38 from that at 300 cm⁻¹ (82% Fe and 18% As) and 0.46 from that at 243 cm⁻¹ (75% As and 25% Fe). The lowest vibration that adds 0.1 or more is at 123 cm⁻¹ (88% As and 12% Fe), and adds 0.45. The polar vibrations' mean frequency, weighted by what each adds and taken over inverse squares, is 226 cm⁻¹.", "The lowest optical vibration's kinetic energy is 88% As and 12% Fe, and the highest one's 82% Fe and 18% As.", "With so narrow a gap the electronic permittivity can be far off.", "The structure's symmetry forbids piezoelectricity.", "The remaining notes are on the crystal's structure and ground state.", "In r²SCAN, a gap as narrow as this crystal's is often half the real one, or less."], "on_the_method": {"known_error": "In our tests against measurements, in r²SCAN, electronic permittivities over 5, in transition metals' compounds, were typically 16% too high (12 crystals), and static ones from 20 to 40 were 16% off (20, mostly measured at room temperature)."}}, "run_times": {"this_property": ["r²SCAN DFPT Γ-point phonons, permittivity and Born charges with their ground state (5 atoms, 420 k-points, 2,400-point k-mesh for the density and further k-points of its own for the field's response): 58 s on 16 vCPUs (AMD EPYC)."]}}